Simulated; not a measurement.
{"formula": "Gd2NiPtO6", "space_group": "P2_1/c", "property": "magnetic ground state among collinear orders", "method": {"name": "r²SCAN+U (U = 2.4 eV on Ni)", "program": "dft", "known_error": "On oxides and halides with a U in our tests, it told rightly whether a magnet has a net moment or is an antiferromagnet in 158 of 184, missed measured ordered moments by 0.3 μB on average, and gave an order to 10 of 11 that really have none. Its competing phases and elements may have used any of our builds. Put on one zero, their energies agreed within 0.13 meV per atom in nine of ten, but about one magnetic run in fifty ended in another state."}, "notes": ["The moments are spins alone, and a site's is that within a sphere whose radius is about 0.4 of its atom's shortest bond.", "A label such as O1 counts that element's sites, in the structure's order.", "The values with spin–orbit coupling rest on a further run, with no atom moved and the spins started along c. All the others leave it out.", "In our tests on oxides, the gap in r²SCAN with a U missed measured ones by 0.5 eV on average, and was about as often too wide as too narrow."], "caution": "Some of these results are doubtful; see the notes after them.", "structure": {"cell": {"a": 5.333, "b": 5.73, "c": 9.344, "beta": 124.83}, "sites": [["Gd", "4e", 0.2271, 0.0747, 0.7494], ["Ni", "2a", 0, 0, 0], ["Pt", "2d", 0.5, 0, 0.5], ["O", "4e", 0.1338, 0.1926, 0.4442], ["O", "4e", 0.2592, 0.6981, 0.4427], ["O", "4e", 0.3662, 0.0401, 0.251]], "relaxed_in": "r²SCAN+U (U = 2.4 eV on Ni)", "starting_structure": "a calculated one from the Materials Project"}, "values": {"magnetic_order": "ferrimagnetic", "kind_of_order_is_decided_in_this_method": false, "net_moment_μB_per_formula_unit": 2.0, "magnetisation_T": 0.2, "site_moments_μB": {"Gd": [6.85, -6.85], "Ni": 1.66, "Pt": 0.05, "O1": 0.03, "O2": 0.04, "O3": 0.04}, "with_spin_orbit": {"sizes_of_spin_moments_μB": {"Gd": 6.82, "Ni": 1.66}, "net_spin_moment_μB_per_formula_unit": 1.99}, "without_it_on_the_same_k_points": {"sizes_of_spin_moments_μB": {"Gd": 6.85, "Ni": 1.66}, "net_spin_moment_μB_per_formula_unit": 2.0}, "list_of_orders": [{"order": "the ground state's order (spins opposed in none of the Ni–Ni pairs at 5.33 Å, all of the Gd–Gd pairs at 3.76 Å and all at 3.93 Å)", "energy_meV_per_magnetic_atom": -0.1}, {"order": "spins opposed in none of the Ni–Ni pairs at 5.33 Å, half of the Gd–Gd pairs at 3.76 Å and half at 3.93 Å", "energy_meV_per_magnetic_atom": -0.1}, {"order": "parallel spins", "energy_meV_per_magnetic_atom": 0}, {"order": "spins opposed in all of the Ni–Ni pairs at 5.33 Å, none of the Gd–Gd pairs at 3.76 Å and none at 3.93 Å", "energy_meV_per_magnetic_atom": 0.0}, {"order": "Gd opposed to Ni", "energy_meV_per_magnetic_atom": 1.4}]}, "ground_state": {"method": "r²SCAN+U", "program": "dft", "energy_above_hull_meV_per_atom": 5}, "notes_on_the_results": {"notes": ["By their coarse meshes of k-points, the list's energies can be several meV off.", "The magnetic order is undecided, since the lowest states are too close to rank with confidence. One of them has a net moment of 9.0 μB per formula unit, and the values are for another. Gd spins are opposed in all of the Gd–Gd pairs at 3.76 Å and in all at 3.93 Å.", "This is the lowest state found from 19 collinear starts. The list's distances and energies, per Gd or Ni atom, are from rougher runs with fewer k-points, on the structure relaxed from parallel spins. With the full k-points, and relaxed only where that promised a gain, this state lies 0.1 meV per Gd or Ni atom below parallel spins. Relaxing this order promised next to no gain, so its structure is the one to which the parallel start relaxed. In the rougher runs, an opposed order at +1.3 meV per Gd or Ni atom has a gap in r²SCAN+U that is 0.21 eV wider than parallel spins'. The list leaves out further states, from +0.1 up."]}}